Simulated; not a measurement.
{"formula": "AlF3", "space_group": "Cmcm", "property": "a calculation that gave no result", "of": {"calculation": "band gap's change with temperature"}, "method": {"name": "the non-adiabatic theory of Allen, Heine and Cardona, with r²SCAN's electrons and harmonic phonons from displaced atoms in a supercell", "program": "VASP 6.6.1, and our DFT code for the ground state and the response to a field"}, "notes": ["The remaining notes are on the crystal's structure and ground state.", "A real form can lie above another if it is made at high pressure or temperature. DFT can also misrank two forms, as r²SCAN puts rutile above anatase, and hcp Co above bcc.", "The gap of a halide in r²SCAN is typically 25 to 35% too narrow, by our tests."], "structure": {"cell": {"a": 6.927, "b": 11.936, "c": 7.083}, "sites": [["Al", "4a", 0, 0, 0], ["Al", "8d", 0.25, 0.25, 0], ["F", "4c", 0, 0.0274, 0.25], ["F", "8f", 0, 0.2861, 0.0355], ["F", "8g", 0.2223, 0.7269, 0.25], ["F", "16h", 0.1841, 0.1051, 0.5313]], "relaxed_in": "r²SCAN", "starting_structure": "a measured one from the Crystallography Open Database"}, "ground_state": {"method": "r²SCAN", "program": "our DFT code", "energy_above_hull_meV_per_atom": 8, "magnetic_order": "none"}, "notes_on_the_results": {"notes": ["In VASP's runs for the vibrations, its electrons didn't reach self-consistency within our tolerance and number of steps.", "The remaining notes are on the crystal's structure and ground state.", "The crystal lies 8 meV per atom above another structure of this formula, a measured one (COD 1000467) in space group R-3c."]}, "run_times": {"this_calculation": ["Our DFT code, r²SCAN single point (24 atoms, 36 k-points): 9 s on 4 vCPUs (AMD EPYC).", "Our DFT code, r²SCAN DFPT permittivity and Born charges with their ground state (24 atoms, 36 k-points, further k-points of its own for the field's response): 9 s on 16 vCPUs (AMD EPYC).", "The learned potential PET-OMAD, relaxation, and quasi-harmonic phonons in supercells (24-atom unit cell): 5.0 min on 4 vCPUs (Intel Xeon).", "The learned potential PET-MAD, relaxation, and quasi-harmonic phonons in supercells (24-atom unit cell): 7.2 min on 4 vCPUs (Intel Xeon).", "Our DFT code, r²SCAN single point, 4 runs (24 atoms, 128 k-points): 17 to 19 s each on 4 vCPUs (AMD EPYC), summing to 73 s.", "Our DFT code, r²SCAN single point with band energies, 4 runs (24 atoms, 36 k-points, bands at 36 k-points): 7 to 8 s each on 16 vCPUs (AMD EPYC), summing to 29 s.", "The learned potential PET-OMat, relaxation, and quasi-harmonic phonons in supercells (24-atom unit cell): 5.4 min on 4 vCPUs (Intel Xeon)."]}}